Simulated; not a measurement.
{"formula": "MnFe7(PO4)8", "space_group": "Pm", "property": "refractive index and optical absorption", "method": {"name": "r²SCAN+U by independent particles, moved to HSE06's gap, without excitons, local fields, phonons or spin–orbit coupling", "program": "dft", "known_error": "We have no test on magnets, and in our tests on 54 other crystals with direct gaps over 1.2 eV, it missed the refractive index measured below the gap by 3% on average."}, "notes": ["In a magnet one shift for all transitions is crude, and those within an ion's own shell, which colour many such crystals, are missing.", "The onsets share the error of HSE06's gap. In our tests on 44 magnetic insulators of 3d metals, HSE06 missed the measured gap, mostly an edge of absorption, by 0.7 eV on average, and was usually too wide.", "Coordinates of k are in the reciprocal axes of the conventional cell.", "The remaining notes are on the crystal's structure and ground state.", "In our tests on oxides, the gap in r²SCAN with a U missed measured ones by 0.5 eV on average, and was about as often too wide as too narrow.", "r²SCAN+U can choose the wrong magnetic order, or give one to a crystal that really has none."], "caution": "The crystal's structure or ground state is in some doubt; see the notes after the results.", "structure": {"cell": {"a": 4.804, "b": 11.655, "c": 9.825, "beta": 90.26}, "sites": [["Mn", "1a", 0.0163, 0, -0.0012], ["Fe", "1a", 0.4, 0, 0.507], ["Fe", "1b", 0.3979, 0.5, 0.5079], ["Fe", "1b", 0.9909, 0.5, 0.0088], ["Fe", "2c", 0.494, 0.2501, 0.0575], ["Fe", "2c", 0.8993, 0.2508, 0.5561], ["P", "1a", 0.5429, 0, 0.1827], ["P", "1a", 0.8509, 0, 0.6882], ["P", "1b", 0.5446, 0.5, 0.189], ["P", "1b", 0.8463, 0.5, 0.6879], ["P", "2c", 0.0434, 0.2521, 0.876], ["P", "2c", 0.3447, 0.2497, 0.3761], ["O", "1a", 0.1615, 0, 0.6646], ["O", "1a", 0.2266, 0, 0.1579], ["O", "1a", 0.5925, 0, 0.3354], ["O", "1a", 0.79, 0, 0.8405], ["O", "1b", 0.1567, 0.5, 0.6632], ["O", "1b", 0.2336, 0.5, 0.1645], ["O", "1b", 0.607, 0.5, 0.3402], ["O", "1b", 0.7848, 0.5, 0.8389], ["O", "2c", 0.1056, 0.2519, 0.725], ["O", "2c", 0.1914, 0.3537, 0.9513], ["O", "2c", 0.1939, 0.1497, 0.9492], ["O", "2c", 0.1984, 0.1476, 0.4514], ["O", "2c", 0.1987, 0.3521, 0.4509], ["O", "2c", 0.2815, 0.2502, 0.2251], ["O", "2c", 0.6855, 0.1035, 0.1118], ["O", "2c", 0.6557, 0.2494, 0.4011], ["O", "2c", 0.6916, 0.3978, 0.1145], ["O", "2c", 0.7333, 0.2514, 0.9006], ["O", "2c", 0.6986, 0.3978, 0.6131], ["O", "2c", 0.7018, 0.102, 0.6142]], "relaxed_in": "r²SCAN+U (U = 1.7 eV on Mn and 2.5 eV on Fe)", "starting_structure": "a calculated one from the Materials Project"}, "values": {"refractive_index_at_long_wavelengths": 1.84, "electronic_permittivity": 3.38, "refractive_index_at_589_nm": 1.89, "refractive_index_at_589_nm_by_polarisation": {"along b": 1.87, "at 15° from a": 1.87, "at 15° from c": 1.93}, "birefringence_at_long_wavelengths": 0.061, "birefringence_at_589_nm": 0.067, "abbe_number": 20, "onset_of_direct_absorption_at_1_per_μm_eV": 3.55, "onset_above_band_gap_eV": 0.32, "onset_of_direct_absorption_at_10_per_μm_eV": 4.34, "direct_absorption_at_589_nm_per_μm": 0, "efficiency_of_an_ideal_solar_cell_0.5_μm_thick_by_direct_absorption_percent": 1.7}, "ground_state": {"method": "r²SCAN+U", "program": "dft", "energy_above_hull_meV_per_atom": 5, "magnetic_order": "ferrimagnetic", "kind_of_order_is_decided_in_this_method": false}, "notes_on_the_results": {"notes": ["Every transition is moved up by 1.39 eV, which makes the least direct gap 3.24 eV, as in HSE06. That is also its band gap, to within 0.02 eV. The calculated cell is nearly 2 copies of a smaller one, whose bands it folds together, so the least direct gap here may be an indirect gap of that smaller cell.", "The transition across r²SCAN+U's least direct gap, at the zone-boundary point k = (0.5, 0, −0.5) in this cell's folded zone, is weak: its Kane energy 2|p|²/m is 0.03 eV, as a mean over polarisations. The first transition at that point whose mean Kane energy is 1 eV or more lies 1.56 eV higher.", "Direct absorption that is under 1 per μm, but can still matter in a thick piece, begins at the least direct gap of 3.24 eV.", "Some polarisation reaches 1 per μm at 3.24 eV, and at 3.62 eV all of them do, a spread of 0.37 eV. The first polarisation lies along b and the last at 32° from a, 90° apart. In between, the strongest absorption falls back to 1.2 per μm, at 3.54 eV.", "Up to 10 eV, the mean ε₂, smoothed by 0.1 eV, has peaks of 3.0 at 4.9 eV and 2.6 at 6.1 eV.", "The remaining notes are on the crystal's structure and ground state.", "The magnetic order is undecided, since the lowest states are too close to rank with confidence."]}, "run_times": {"this_property": ["HSE06 single point with band energies (48 atoms, 20 k-points, bands at 6 k-points, spin-polarised): 84 s on 32 vCPUs (AMD EPYC).", "r²SCAN+U single point with independent-particle optics (48 atoms, 64 k-points, 346 bands, k·p interpolation between the k-points, spin-polarised): 5.1 min on 16 vCPUs (AMD EPYC).", "r²SCAN+U single point with independent-particle optics (48 atoms, 64 k-points, 1 k-point for the optics, 105 empty bands, spin-polarised): 4.2 min on 16 vCPUs (AMD EPYC).", "Together these used 3.2 vCPU-hours."]}}